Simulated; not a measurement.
{"series": "Planar faults in zinc-blende InP", "what_changes": "the fault or slip", "about": "These values are gathered from the members' own records, and the series may have further members that aren't given here. A pair of members is compared in the methods that have both. The methods disagree on it if two put it in opposite orders, each by more than any stated margin, and it's otherwise too close to tell if one is within that margin. Signs are counted likewise. A percentage is null where the mean size is within the margin. Agreement between methods doesn't show that they're right.", "quantities": [{"quantity": "the fault's energy, in mJ/m²", "methods_and_checks": [{"for": ["antiphase boundary on (1 1 0)", "antiphase boundary on (1 1 2)", "shifted antiphase boundary on (1 1 0)"], "about": "r²SCAN relaxed a member in the DFT code, with plane waves and PAW, and any other functional is a single point on that structure, scaled to its own volume but for HSE06 and TASK. Boundaries of this sort haven't been checked against measurements."}, {"for": ["coherent twin boundary on (1 1 1)", "extrinsic stacking fault on (1 1 1)", "inclusion of four hexagonally stacked layers on (1 1 1)", "intrinsic stacking fault on (1 1 1)", "twin lamella three spacings thick on (1 1 1)"], "about": "r²SCAN relaxed a member in the DFT code, with plane waves and PAW, and any other functional is a single point on that structure, scaled to its own volume but for HSE06 and TASK. Against measured intrinsic, I2 and single Shockley faults in 20 semiconductors, the median error was 10% (6 mJ/m²) in r²SCAN, 11% in HSE06, 18% in PBEsol and 29% in LDA. r²SCAN missed by a factor of 1.7 to 4.6 in ZnO, where it was low, and in GaN, InN, BeO, ZnS and ZnSe, where it was high. Other stackings' energies weren't checked."}], "members": [{"member": "antiphase boundary on (1 1 0)", "r2SCAN": 474.0, "HSE06": 469.0, "PBEsol": 387.0, "LDA": 381.0}, {"member": "antiphase boundary on (1 1 2)", "note": "The two unlike boundaries charge each other, so that in r²SCAN an electron's potential energy changes by about 1.5 eV from one to the other. So the energy depends on their spacing, and no band edges are given, as the cell's aren't a lone boundary's.", "r2SCAN": 734.0, "HSE06": 770.0, "PBEsol": 601.0, "LDA": 598.0}, {"member": "coherent twin boundary on (1 1 1)", "r2SCAN": 9.4, "HSE06": 8.0, "PBEsol": 9.1, "LDA": 10.4}, {"member": "extrinsic stacking fault on (1 1 1)", "r2SCAN": 19.0, "HSE06": 16.2, "PBEsol": 18.4, "LDA": 21.3}, {"member": "inclusion of four hexagonally stacked layers on (1 1 1)", "r2SCAN": 41.4, "HSE06": 35.7, "PBEsol": 41.1, "LDA": 47.7}, {"member": "intrinsic stacking fault on (1 1 1)", "r2SCAN": 20.2, "HSE06": 17.3, "PBEsol": 19.9, "LDA": 23.1}, {"member": "shifted antiphase boundary on (1 1 0)", "r2SCAN": 585.0, "HSE06": 568.0, "PBEsol": 553.0, "LDA": 603.0}, {"member": "twin lamella three spacings thick on (1 1 1)", "r2SCAN": 18.8, "HSE06": 16.1, "PBEsol": 18.2, "LDA": 21.0}], "agreement": {"margin": 2.0, "all methods": {"on_each_member's_sign": {"agree": 8, "disagree": 0}, "on_each_pair's_order": {"agree": 24, "disagree": 1, "too_close_to_tell": 3}}, "HSE06 against r2SCAN": {"on_each_member's_sign": {"agree": 8, "disagree": 0}, "on_each_pair's_order": {"agree": 25, "disagree": 0, "too_close_to_tell": 3}, "mean_difference": -0.187, "mean_absolute_difference_as_percent_of_the_mean_size": 3.9, "mean_absolute_difference_in_changes_between_members_as_percent_of_their_mean_size": 4.3}, "PBEsol against r2SCAN": {"on_each_member's_sign": {"agree": 8, "disagree": 0}, "on_each_pair's_order": {"agree": 25, "disagree": 0, "too_close_to_tell": 3}, "mean_difference": -31.8, "mean_absolute_difference_as_percent_of_the_mean_size": 13.4, "mean_absolute_difference_in_changes_between_members_as_percent_of_their_mean_size": 15.7}, "LDA against r2SCAN": {"on_each_member's_sign": {"agree": 8, "disagree": 0}, "on_each_pair's_order": {"agree": 24, "disagree": 1, "too_close_to_tell": 3}, "mean_difference": -24.5, "mean_absolute_difference_as_percent_of_the_mean_size": 13.8, "mean_absolute_difference_in_changes_between_members_as_percent_of_their_mean_size": 17.0}}}, {"quantity": "the narrowing of the gap in the repeated cell, in eV", "methods_and_checks": ["Repeating the fault confines an edge that it doesn't bind, which lessens a narrowing or makes it negative. A lone fault has no such part. r²SCAN relaxed a member in the DFT code, with plane waves and PAW, and any other functional is a single point on that structure, scaled to its own volume but for HSE06 and TASK. Against 12 measured falls of an exciton's energy at stacking faults, HSE06's narrowing had a median error of 23% (0.03 eV). It was within 15% for six of seven faults in 4H-SiC and 78% too large for the (4,1) fault, and 31 to 52% too small in GaN, ZnO and GaAs. Other boundaries' levels weren't checked. Cells half as long again moved five narrowings by 0.02 eV (14%) on average, and more than doubled 3C-SiC's, which is polar."], "members": [{"member": "antiphase boundary on (1 1 0)", "HSE06": 0.422, "r2SCAN": 0.399, "TASK": 0.541}, {"member": "coherent twin boundary on (1 1 1)", "HSE06": -0.006, "r2SCAN": -0.005, "TASK": -0.006}, {"member": "extrinsic stacking fault on (1 1 1)", "HSE06": -0.005, "r2SCAN": -0.004, "TASK": -0.006}, {"member": "inclusion of four hexagonally stacked layers on (1 1 1)", "HSE06": 0.0, "r2SCAN": -0.002, "TASK": -0.005}, {"member": "intrinsic stacking fault on (1 1 1)", "HSE06": -0.004, "r2SCAN": -0.004, "TASK": -0.006}, {"member": "shifted antiphase boundary on (1 1 0)", "HSE06": 0.117, "r2SCAN": 0.113, "TASK": 0.126}, {"member": "twin lamella three spacings thick on (1 1 1)", "HSE06": -0.006, "r2SCAN": -0.005, "TASK": -0.007}], "agreement": {"margin": 0.01, "all methods": {"on_each_member's_sign": {"agree": 2, "disagree": 0, "too_close_to_tell": 5}, "on_each_pair's_order": {"agree": 11, "disagree": 0, "too_close_to_tell": 10}}, "r2SCAN against HSE06": {"on_each_member's_sign": {"agree": 2, "disagree": 0, "too_close_to_tell": 5}, "on_each_pair's_order": {"agree": 11, "disagree": 0, "too_close_to_tell": 10}, "mean_difference": -0.00371, "mean_absolute_difference_as_percent_of_the_mean_size": 5.7, "mean_absolute_difference_in_changes_between_members_as_percent_of_their_mean_size": 5.5}, "TASK against HSE06": {"on_each_member's_sign": {"agree": 2, "disagree": 0, "too_close_to_tell": 5}, "on_each_pair's_order": {"agree": 11, "disagree": 0, "too_close_to_tell": 10}, "mean_difference": 0.017, "mean_absolute_difference_as_percent_of_the_mean_size": 24.5, "mean_absolute_difference_in_changes_between_members_as_percent_of_their_mean_size": 25.7}}}]}